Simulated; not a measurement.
{"formula": "Fr2RbVF6", "space_group": "R-3m", "property": "band gap", "method": {"name": "HSE06, without phonons or spin–orbit coupling, but for the values that name the coupling", "program": "dft", "known_error": "In our tests on 44 magnetic insulators of 3d metals, HSE06 missed the measured gap, mostly an edge of absorption, by 0.7 eV on average, and was usually too wide."}, "notes": ["The least direct gap is taken within one spin.", "Excitations within a partly filled d shell can absorb light far below this gap.", "That is with the moments along c, and is only an estimate, since a magnet's band edges may be other states in the two methods.", "Coordinates of k are in the reciprocal axes of the conventional cell.", "The remaining notes are on the crystal's structure and ground state.", "Nearly all the compounds of Fr from which the hull is built are copies of like elements' compounds, so a missing competing phase is likelier than usual.", "r²SCAN+U can choose the wrong magnetic order, or give one to a crystal that really has none.", "With a U, an order of the d orbitals can distort a crystal far more than it really does."], "caution": "The crystal's structure or ground state is in some doubt; see the notes after the results.", "values": {"band_gap_eV": 3.7, "gap_type": "indirect, but nearly direct", "valence_top_at": "zone-boundary point k = (0, 0.5, 1)", "conduction_bottom_at": "Γ", "least_direct_gap_eV": 3.72, "least_direct_gap_at": "Γ", "band_gap_with_spin_orbit_eV": 3.7, "sizes_of_the_largest_moments_within_atomic_spheres_μB": {"V": 1.55}}, "structure": {"cell": {"a": 6.57, "c": 16.194}, "sites": [["Fr", "6c", 0, 0, 0.2492], ["Rb", "3a", 0, 0, 0], ["V", "3b", 0, 0, 0.5], ["F", "18h", 0.14, 0.86, 0.5697]], "relaxed_in": "r²SCAN+U (U = 1 eV on V)", "starting_structure": "a guess, made by putting other elements into another crystal's structure, with its cell estimated from like compounds, by learned potentials and a fit to DFT's volumes"}, "ground_state": {"method": "r²SCAN+U", "program": "dft", "energy_above_hull_meV_per_atom": 0, "band_gap_eV": 1.89, "band_gap_with_spin_orbit_eV": 1.88, "magnetic_order": "ferromagnetic", "kind_of_order_is_decided_in_this_method": false}, "notes_on_the_results": {"notes": ["Both edges belong to the majority spin.", "Spin–orbit coupling doesn't change the gap in r²SCAN+U on this structure, and so is taken not to change HSE06's.", "The remaining notes are on the crystal's structure and ground state.", "The crystal's structure is within 0.1 Å of space group Fm-3m.", "The crystal's relaxation began in space group R-3 with 10 atoms in the primitive cell, and ended within 0.03 Å of the higher symmetry of space group R-3m.", "The magnetic order is undecided, since the lowest states are too close to rank with confidence."]}, "run_times": {"this_property": ["HSE06 single point with band energies (10 atoms, 60 k-points, bands at 6 k-points, spin-polarised): 75 s on 32 vCPUs (Intel Xeon)."]}}